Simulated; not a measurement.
{"formula": "ThPu2N4", "space_group": "Cmcm", "property": "band gap", "method": {"name": "HSE06, without phonons or spin–orbit coupling", "program": "dft"}, "notes": ["HSE06 exaggerates a metal's splitting of the spins, and can make a half-metal of one that really has no such gap, or no moments.", "The calculation keeps the crystal's symmetry, so it could miss a gap that needs orbitals or charges to order, or atoms to pair.", "The remaining notes are on the crystal's structure and ground state.", "A partly filled 5f shell has several states in r²SCAN, and a calculation can end in one that is up to 0.1 eV per atom above the lowest, with another gap and another ranking of the magnetic orders. In our tests, r²SCAN's volumes for metals with moments on plutonium ran from 6% too small to 10% too large.", "The ground state's moments on plutonium are the spins alone, without the orbital moments that spin–orbit coupling brings. The real moments on plutonium, and their order, may be quite different, and in many such metals they vanish.", "DFT can miss strong correlation in the 5f bands of plutonium, so the real states at the Fermi level may be quite different.", "r²SCAN can give a metal moments that are too large, or that the real one lacks, and can choose the wrong order."], "caution": "Some of these results are doubtful; see the notes after them.", "values": {"band_gap_eV": 0.0, "gap_of_one_spin_eV": 1.82}, "structure": {"cell": {"a": 3.441, "b": 11.52, "c": 10.792}, "sites": [["Th", "4c", 0, 0.1119, 0.25], ["Pu", "8f", 0, 0.3685, 0.0699], ["N", "4a", 0, 0, 0], ["N", "4c", 0, 0.4676, 0.25], ["N", "8f", 0, 0.2782, 0.6113]], "relaxed_in": "r²SCAN", "starting_structure": "a calculated one from the Alexandria database"}, "ground_state": {"method": "r²SCAN", "program": "dft", "energy_above_hull_meV_per_atom": 3, "band_gap_eV": 0.0, "band_gap_with_spin_orbit_eV": 0.0, "magnetic_order": "ferromagnetic"}, "notes_on_the_results": {"notes": ["The bands touch, cross or nearly do, so any gap is under 0.05 eV.", "The band edges aren't followed once the gap has closed, so how far the bands overlap or have crossed is unknown.", "It is a half-metal in HSE06: the minority spin has a gap of 1.82 eV, with the Fermi level about 1.2 eV above the gap's lower edge.", "HSE06's state is the lower of two that were found with the d or f orbitals filled differently, by 2 meV per atom.", "In r²SCAN it is a half-metal too.", "The remaining notes are on the crystal's structure and ground state.", "The ground state's bands, in r²SCAN, touch or overlap only slightly, and that functional can close a real gap.", "Spin–orbit coupling takes the ground state's density of states at the Fermi level from 0.13 to 0.19 per eV per atom."], "on_the_method": {"known_error": "In our tests HSE06 and r²SCAN disagreed on which magnets are half-metals, as on Co₂MnSi and Co₂FeSi, and we have no test of one spin's gap against measurement."}}, "run_times": {"this_property": ["HSE06 single point with band energies, 4 runs (14 atoms, 96 k-points, spin-polarised): from 17 min (bands at 4 k-points) to 22 min (bands at 13 k-points) on 16 vCPUs (Intel Xeon), summing to 77 min.", "PBEsol+U single point, 2 runs (14 atoms, 12 k-points, spin-polarised): 19 to 20 s each on 4 vCPUs (Intel Xeon).", "PBEsol+U search for the lowest filling of the orbitals (14 atoms, 12 k-points, spin-polarised, light settings): 35 s on 4 vCPUs (Intel Xeon).", "Together these used 21 vCPU-hours."]}}